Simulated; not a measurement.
{"formula": "Ca2Ni4GeSi3", "space_group": "P-4m2", "property": "Bader charges", "method": {"name": "r²SCAN, with Bader's analysis of the density", "program": "our DFT code", "known_error": "In our tests on over 100 crystals, our DFT code's and VASP's mean charges of an element differed by 0.01 e in the median, and by about 0.3 e at most, in perchlorates, where our DFT code's match a calculation with all the electrons."}, "notes": ["Sites are numbered by element in the order of the structure's list, and are given only where an element's atoms differ by 0.05 e or more.", "A Bader charge is not an oxidation state: in a salt it's usually smaller, and in an alloy it also counts how the atoms share the space.", "Our own script averages the atoms' charges, and gives any maximum of the density on a bond between two like atoms of a non-metal or metalloid to those atoms.", "Electrons between the atoms, as in an electride, count as an atom's unless the density has a maximum there."], "structure": {"cell": {"a": 3.989, "c": 9.566}, "sites": [["Ca", "2g", 0, 0.5, 0.2485], ["Ni", "1a", 0, 0, 0], ["Ni", "1b", 0.5, 0.5, 0], ["Ni", "2g", 0, 0.5, 0.6322], ["Ge", "1c", 0.5, 0.5, 0.5], ["Si", "1d", 0, 0, 0.5], ["Si", "2g", 0, 0.5, 0.8778]], "relaxed_in": "r²SCAN", "starting_structure": "a calculated one from the Alexandria database"}, "values": {"mean_charges_e": {"Ca": 1.38, "Ni": -0.62, "Ge": -0.14, "Si": -0.04}, "charges_of_unlike_sites_e": {"Ni1": -0.55, "Ni2": -0.55, "Ni3": -0.7, "Si1": 0.03, "Si2": -0.08}, "mean_basin_volumes_Å3": {"Ca": 12.4, "Ni": 15.3, "Ge": 16.9, "Si": 16.5}}, "ground_state": {"method": "r²SCAN", "program": "our DFT code", "energy_above_hull_meV_per_atom": 39, "magnetic_order": "none"}, "run_times": {"this_property": ["Our DFT code, r²SCAN single point with Bader charges (10 atoms, 588 k-points): 50 s on 4 vCPUs (AMD EPYC)."]}}